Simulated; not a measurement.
{"formula": "SrNb2O6", "space_group": "P2_1/c", "property": "vacancy", "of": {"defect": "O vacancy", "site": ["O", "4e", 0.2508, 0.0328, 0.6462], "charge": 0}, "method": {"name": "r²SCAN supercell, relaxed in a fixed cell", "program": "dft", "known_error": "In 25 pure metals the vacancy's energy was 0.3 eV from the measured one on average and up to 1.1 eV off, and O's in twelve oxides 0.8 eV and up to 1.9; no alloy or metallic compound was checked, and of magnetic compounds only two oxides, whose O vacancies were 0.3 and 0.9 eV too high."}, "notes": ["It is in a supercell of 72 atoms that repeats every 9.5 Å.", "In the compound the chemical potential of O is at most its element's, and wherever it is lower, the vacancy costs less by as much.", "Only the neutral defect was calculated, though in a crystal with a gap a charged one may cost less.", "An element's sites are numbered in the order in which the structure lists them.", "The remaining notes are on the crystal's structure and ground state.", "In a wide-gap oxide of Ti, V, Nb, Ta, Mo or W, the gap in r²SCAN is typically 0 to 15% below the measured edge of absorption, by our tests."], "values": {"formation_energy_with_its_atom_put_in_its_element_eV": 5.83, "the_same_with_no_atom_moved_eV": 6.55, "element_as": "O₂ molecules", "change_of_net_moment_muB": null}, "structure": {"cell": {"a": 7.717, "b": 5.601, "c": 11.046, "beta": 90.32}, "sites": [["Sr", "4e", 0.2499, 0.0352, 0.0391], ["Nb", "4e", 0.0122, 0.5258, 0.144], ["Nb", "4e", 0.4765, 0.0336, 0.3573], ["O", "4e", 0.0336, 0.7187, 0.9743], ["O", "4e", 0.0483, 0.6373, 0.712], ["O", "4e", 0.2486, 0.1408, 0.3711], ["O", "4e", 0.2508, 0.0328, 0.6462], ["O", "4e", 0.4491, 0.6421, 0.7129], ["O", "4e", 0.4668, 0.7195, 0.9743]], "relaxed_in": "r²SCAN", "starting_structure": "a measured one from the Crystallography Open Database"}, "ground_state": {"method": "r²SCAN", "program": "dft", "energy_above_hull_meV_per_atom": 0, "magnetic_order": "none"}, "notes_on_the_results": {"notes": ["Of the sites that DFT relaxed, the cheapest is O4.", "Relaxing moves the nearest atoms: 2 Nb by 0.16 to 0.43 Å outwards.", "It has a moment of 0.35 μB. This cell's electrons don't divide between the spins in whole numbers, as a lone defect's would, so its moment is unsure. The crystal's gap in r²SCAN is 3.53 eV, and the vacancy leaves 2.0 electrons in levels about 0.2 eV under the conduction band. In so small a cell, the vacancy's energy can lie 0.5 eV from a lone one's.", "A learned potential (PET-OMat) gave DFT its first guesses, and found no other low minimum by pushing the atoms around this vacancy. From the undistorted crystal, DFT reached the same energy. Also relaxed: O3, 0.04 eV higher (its largest move is Nb's 0.43 Å and its highest filled level lies about 3.4 eV above the valence band); O6, 0.10 eV higher (its largest move is Nb's 0.10 Å and its highest filled level lies about 2.9 eV above the valence band); O1, 0.11 eV higher (its largest move is O's 0.10 Å and its highest filled level lies about 2.9 eV above the valence band); O2 from the undistorted crystal, 0.71 eV higher; O5 from the undistorted crystal, 0.73 eV higher; O2 from its first guess, 0.82 eV higher; O5 from its first guess, 0.82 eV higher."]}, "run_times": {"this_property": ["The learned potential PET-OMat, relaxations of a supercell with a vacancy (71 atoms, 6 defect positions): 88 s on 16 vCPUs (Intel Xeon).", "r²SCAN relaxation in a fixed cell, 13 runs (9 k-points): from 37 s (72 atoms, 6 steps) to 86 s (71 atoms, 12 steps) on 16 vCPUs (AMD EPYC), summing to 14 min.", "r²SCAN single point, 30 runs (71 atoms): from 24 s (9 k-points) to 2.2 min (9 k-points, spin-polarised) on 16 vCPUs (AMD EPYC), summing to 31 min.", "r²SCAN single point, 2 runs (36 atoms): 13 s (18 k-points) and 42 s (36 k-points) on 4 vCPUs.", "Together these used 12 vCPU-hours.", "Its runs, timed or not, include those on the perfect crystal, but not any shared ones behind its element's energy."]}}